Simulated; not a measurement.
{"formula": "Cu2CdSiSe4", "space_group": "Pmn2_1", "property": "point defect", "of": {"defect": "Si on Cu's site"}, "method": {"name": "r²SCAN supercell at one k-point, searched from several starting structures in PBEsol, corrected for its size, and set against HSE06's band edges", "program": "VASP 6.6.1, with our DFT code for the band edges and the permittivity, and pydefect 0.10.1 for the correction", "known_error": "This sort of defect wasn't checked systematically, but donors' levels deeper than 0.1 eV were 0.4 eV from measured ones on average, and anion vacancies' 0.6 eV; formation energies were 0.5 eV off for Schottky and Frenkel pairs, nearly all in halides, and a like calculation of neutral oxygen vacancies was 0.8 eV off."}, "notes": ["Charges from +3 to −1 were calculated, in a supercell of 48 atoms whose images lie 9.5 Å apart. There, at one mean-value k-point, away from Γ, VASP relaxed 19 defect structures with PBEsol, and then, with r²SCAN, the best at each charge that the defect held. A relaxation stops, often at its first step in the second functional, once it is predicted to gain under 4 meV more in the first or 8 meV in the second, and that gain is counted. One that runs out of steps may have up to 50 meV left. The size correction (after Kumagai and Oba) uses a static permittivity of 10.0 to 11.0 by axis.", "The remaining notes are on the crystal's structure and ground state.", "r²SCAN puts Cu's and Ag's filled d levels too high, so such a compound's gap is typically 0.6 to 1.1 eV too narrow, and can close."], "caution": "Some of these results are doubtful; see the notes after them.", "structure": {"cell": {"a": 8.016, "b": 6.809, "c": 6.569}, "sites": [["Cu", "4b", 0.2521, 0.1755, 0], ["Cd", "2a", 0, 0.6514, 0.0052], ["Si", "2a", 0, 0.3218, 0.5073], ["Se", "2a", 0, 0.2924, 0.1576], ["Se", "2a", 0, 0.6474, 0.6003], ["Se", "4b", 0.2277, 0.1572, 0.635]], "relaxed_in": "r²SCAN", "starting_structure": "a calculated one from the Materials Project"}, "values": {"host_band_gap_eV": 1.57, "stable_charges": [3, 1, 0], "further_charges_may_be_stable": true, "transition_levels": [{"charges": "+3/+1", "above_valence_band_eV": 0.28, "below_conduction_band_eV": 1.29}, {"charges": "+1/0", "above_valence_band_eV": 1.45, "below_conduction_band_eV": 0.12}], "formation_energy_with_fermi_level_at_valence_band_top_eV": {"+3": 1.19, "+2": 1.54, "+1": 1.75, "0": 3.2, "-1": 4.83}, "formation_energy_with_fermi_level_in_mid_gap_eV": 2.54, "growth_for_these_energies": {"favours_the_defect": "most", "chemical_potentials_from_elements_at_0_K_eV": {"Si": -0.28, "Cu": -0.03}, "in_equilibrium_with": ["solid Cu₄Si from our own calculations", "solid SiSe₂ from the Materials Project", "solid Cd₄SiSe₆ from the Materials Project"]}, "opposite_growth": {"chemical_potentials_from_elements_at_0_K_eV": {"Si": -0.42, "Cu": 0.0}, "in_equilibrium_with": ["solid Cu₃SiSe₄ from OQMD", "solid CdSe from the Materials Project"], "adds_to_formation_energy_eV": 0.18}, "unpaired_electrons": {"+3": 0, "+1": 0, "0": 1}, "capture_of_a_carrier": {"charge_before": 3, "captures": "electron", "zero_phonon_line_eV": 1.22, "relaxation_energy_eV": 0.47, "mean_phonon_energy_meV": 23, "huang_rhys_factor": 20.5, "classical_barrier_to_nonradiative_capture_eV": 0.3, "emission_peak_if_radiative_eV": 0.75, "emission_width_at_300_K_eV": 0.38}}, "ground_state": {"method": "r²SCAN", "program": "our DFT code", "energy_above_hull_meV_per_atom": 0, "magnetic_order": "none"}, "notes_on_the_results": {"notes": ["Aligned by the mean electrostatic potential, HSE06's valence-band top lies 0.62 eV below r²SCAN's, and its conduction-band bottom 0.15 eV above r²SCAN's, whose gap is 0.80 eV with the supercell's settings. Unless it is said below, a deep level stays put while those edges move, so its depth changes by that edge's shift.", "The level (+3/+1) takes more than one electron at once, but there the charge +2 lies 0.07 eV higher, so near that a negative U isn't shown. No negative state was found to be stable in the gap (though the crossing (0/−1) lies only 0.07 eV inside the conduction band).", "At a charge of +3, it has 4 Se at 2.33 to 2.37 Å, where Cu had 4 Se at 2.41 to 2.44 Å. At a charge of +1, it has 3 Se at 2.43 to 2.53 Å, 1 Cd at 2.84 Å and 1 Si at 2.95 Å, where Cu had 4 Se at 2.41 to 2.44 Å, and lies 1.6 Å off the site. At a charge of 0, with one unpaired electron and 60% of the atoms' spin on two Si and three Se, it has 3 Se at 2.39 to 2.75 Å, 1 Si at 2.48 Å and 1 Cd at 2.83 Å, where Cu had 4 Se at 2.41 to 2.44 Å, and lies 1.6 Å off the site.", "At a charge of −1 it or the atoms near it can rearrange, but the best such structure that was found misses being stable by 0.07 eV where it comes nearest: it has 4 Se at 2.45 to 2.83 Å, where Cu had 4 Se at 2.41 to 2.44 Å, and lies 0.9 Å off the site, and one Se atom has moved 0.9 Å towards the defect's site.", "At a charge of +3 the defect can capture an electron from the conduction-band bottom, which frees 1.22 eV. The atoms then move, by 3.9 amu^½ Å in mass-weighted distance, and give 0.47 eV to phonons, so the emission peaks at 0.75 eV. Of that relaxation, 0.03 eV is the correction for the cell's size, mostly for the ions' polarisation beyond it. The motion and its forces are only those within the cell. By the forces that set off that motion, the phonons' mean energy is 23 meV, and so the Huang–Rhys factor is 20. That makes the band 0.24 eV wide at half its height in the cold, and 0.38 eV at 300 K. The two states' parabolas cross 0.30 eV up, which is the classical barrier to capture without light. Any error in HSE06's gap passes into these energies. This capture is at the level (+3/+2), 0.35 eV above the valence-band top and 1.22 eV below the conduction-band bottom. That isn't among the levels above, since the state at a charge of +2 misses being stable by 0.07 eV where it comes nearest. In that state, with one unpaired electron and 61% of the atoms' spin on one Si and two Se, it has 4 Se at 2.44 to 2.55 Å, where Cu had 4 Se at 2.41 to 2.44 Å. Stiff modes rule the phonons' mean energy, so the Huang–Rhys factor is a lower bound. In our tests in GaN, this method's emission peaks were 0.15 to 0.9 eV too low.", "That near the valence-band top, and at so high a charge, (+3/+1) may not lie in the gap at all, given the error of the correction for the cell's size.", "The size correction reaches 1.6 eV, so the energy at a charge of +3 is less sure. The level (+3/+1) lies inside r²SCAN's own valence band, and would leave the gap if it moved with that edge to HSE06's. Only the nearest neighbours are listed, so longer bonds may be left out."]}, "run_times": {"this_property": ["Our DFT code, r²SCAN single point (16 atoms, 36 k-points): 22 s on 4 vCPUs (AMD EPYC).", "Our DFT code, HSE06 single point with band energies (16 atoms, 54 k-points, bands at 1 k-point): 3.5 min on 16 vCPUs (AMD EPYC).", "Our DFT code, r²SCAN single point with band energies (16 atoms, 54 k-points, bands at 4 k-points): 33 s on 4 vCPUs (AMD EPYC).", "Our DFT code, r²SCAN DFPT Γ-point phonons, permittivity and Born charges with their ground state (16 atoms, 120 k-points, further k-points of its own for the field's response): 5.0 min on 16 vCPUs (AMD EPYC).", "pydefect, finite-size charge corrections, 22 runs: 2 s each on 4 vCPUs (AMD EPYC), summing to 44 s.", "Its runs, timed or not, include those on the perfect crystal, and any on an element, but not those behind its hull of competing phases."]}}